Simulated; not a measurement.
{"formula": "La2TiIr4Ga3", "space_group": "P-4m2", "property": "relaxed structure and formation energy", "method": {"name": "r²SCAN", "program": "dft", "known_error": "On alloys and other crystals with few anions or none in our tests, it missed measured formation enthalpies by 0.05 eV per atom and volumes by 1.5% on average. Its competing phases and elements may have used any of our builds. Put on one zero, their energies agreed within 0.13 meV per atom in nine of ten, but about one magnetic run in fifty ended in another state."}, "notes": ["A learned potential took the relaxation's first steps, and DFT finished it. No distortion of lower symmetry was looked for, except any that an order of spins or orbitals brings, so the crystal may be unstable against one.", "The values with spin–orbit coupling rest on a further run, with no atom moved. All the others leave it out.", "The hull is built from a list of measured and predicted phases of these elements, in the same method. Most of those were relaxed by a learned potential and then loosely by DFT, which in a few left the potential's cell as it was.", "In our tests the cohesive energies of 22 transition metals missed by 0.4 eV per atom on average, and a compound carries its elements' errors in proportion.", "The states at the Fermi level are averaged over about 0.1 eV.", "A label such as Ir1 counts that element's sites, in the structure's order.", "Our list of phases has no other structure of this formula, so none was compared."], "structure": {"cell": {"a": 4.237, "c": 10.632}, "sites": [["La", "2g", 0, 0.5, 0.2654], ["Ti", "1a", 0, 0, 0], ["Ir", "1c", 0.5, 0.5, 0.5], ["Ir", "1d", 0, 0, 0.5], ["Ir", "2g", 0, 0.5, 0.8638], ["Ga", "1b", 0.5, 0.5, 0], ["Ga", "2g", 0, 0.5, 0.6224]], "relaxed_in": "r²SCAN", "before_relaxation": {"source": "a calculated one from the Alexandria database", "space_group": "P-4m2", "cell": {"a": 4.26, "c": 10.704}, "sites": [["La", "2g", 0, 0.5, 0.2649], ["Ti", "1a", 0, 0, 0], ["Ir", "1c", 0.5, 0.5, 0.5], ["Ir", "1d", 0, 0, 0.5], ["Ir", "2g", 0, 0.5, 0.8635], ["Ga", "1b", 0.5, 0.5, 0], ["Ga", "2g", 0, 0.5, 0.6238]]}}, "values": {"formation_energy_eV_per_atom": -0.84, "energy_above_hull_meV_per_atom": 21, "cohesive_energy_eV_per_atom": 5.8, "band_gap_eV": 0.0, "states_at_fermi_level_per_eV_per_atom": 0.52, "unenhanced_sommerfeld_coefficient_mJ_per_K2_per_mol_of_atoms": 1.23, "density_g_per_cm3": 11.34, "volume_Å3_per_atom": 19.09, "magnetic_order": "none", "formation_energy_with_spin_orbit_eV_per_atom": -0.83, "band_gap_with_spin_orbit_eV": 0.0, "states_at_fermi_level_with_spin_orbit_per_eV_per_atom": 0.53, "dimensions_of_bonding": 3, "is_polar": false, "nearest_neighbours_Å": {"Ir–Ga": 2.49, "Ti–Ir": 2.57, "La–Ga": 3.22}, "neighbours": {"La": "6 Ga (4 at 3.22 and 2 at 3.53 Å), 8 Ir (4 at 3.27 and 4 at 3.30 Å) and 2 Ti at 3.53 Å", "Ti": "4 Ir at 2.57 Å, 4 Ga at 3.00 Å and 4 La at 3.53 Å [distorted cuboctahedron]", "Ir1 and Ir2": "4 Ga at 2.49 Å, 4 Ir at 3.00 Å and 4 La at 3.27 Å [distorted cuboctahedron]", "Ir3": "2 Ti at 2.57 Å, 3 Ga at 2.57 Å and 4 La at 3.30 Å", "Ga1": "4 Ir at 2.57 Å, 4 Ti at 3.00 Å and 4 La at 3.53 Å [distorted cuboctahedron]", "Ga2": "5 Ir (4 at 2.49 and 1 at 2.57 Å) and 4 La at 3.22 Å"}, "shortest_distances_of_other_pairs_Å": {"Ga–Ga": 3.97}, "lowest_mixture_of_other_formulas": [{"formula": "LaIrGa", "space_group": "Pnma", "share_of_atoms": 0.6, "formation_energy_eV_per_atom": -0.853, "structure_is_by_analogy": true}, {"formula": "Ir2TiGa", "space_group": "I4/mmm", "share_of_atoms": 0.4, "formation_energy_eV_per_atom": -0.874, "structure_is_from": "OQMD"}], "energy_above_that_mixture_meV_per_atom": 21}, "notes_on_the_results": {"notes": ["The formation energy is relative to double hcp La, ω-Ti (lower in r²SCAN than its usual form), fcc Ir and α-Ga.", "No lower state came from starting with parallel or opposed spins."]}, "run_times": {"relaxation_and_ground_state": ["The learned potential PET-MAD, first guess at the structure, which DFT may not use (10 atoms): 16 s on 4 vCPUs (AMD EPYC).", "r²SCAN single point, 8 runs (10 atoms): from 14 s (200 k-points, light settings) to 29 s (432 k-points) on 4 vCPUs (AMD EPYC), summing to 2.9 min.", "r²SCAN single point, 3 runs (20 atoms, spin-polarised, light settings): from 22 s (100 k-points) to 36 s (128 k-points) on 16 vCPUs (AMD EPYC), summing to 83 s.", "r²SCAN relaxation (10 atoms, 196 k-points, 5 steps): 36 s on 4 vCPUs (AMD EPYC).", "r²SCAN single point with band energies (10 atoms, 256 k-points, bands at 115 k-points): 14 s on 16 vCPUs (AMD EPYC).", "r²SCAN single point with density of states (10 atoms, 147 k-points, 1,176-point k-mesh for the density of states): 33 s on 4 vCPUs (AMD EPYC).", "r²SCAN+SOC single point with density of states (10 atoms, 147 k-points, 1,176-point k-mesh for the density of states): 40 s on 16 vCPUs (AMD EPYC).", "Together these used 54 vCPU-minutes."]}}